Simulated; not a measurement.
{"formula": "Na2Se2O7", "space_group": "P-1", "property": "orbital make-up of the electronic states", "method": {"name": "r²SCAN, with Löwdin's projections of the states", "program": "our DFT code", "known_error": "In our tests on 61 crystals, our DFT code and VASP agreed within 0.05 eV on a centre and 1 point on a share nine times in ten, but another choice of orbitals often changes a share by 10 to 60% of itself, and typically moves a centre by 0.1 eV, or by 0.3 for an early metal's d and 0.7 for a metal's p."}, "notes": ["Our DFT code projects the states on free atoms' orbitals, made orthogonal by Löwdin's method, and our own script averages over energy, so counts and shares are approximate.", "A shell's centre is the mean energy of the middle 80% of its filled states, over all its element's atoms, and its marks are the means around their 10% and 90% points. Its count includes its share of the bonds, so a formally empty shell has one too.", "What a shell has below the lowest energy that is counted, as in the 2s bands of N, O and F, is left out, so its count can be short.", "Energies are from the valence-band top, and states are counted down to −12 eV. A shell may have gaps between its marks, so its centre is a mean and needn't be a level. Weight in a distant band can pull a mark far out, and the centre too.", "The shares of the highest filled and the lowest empty state are means over any states that are degenerate with them. Those within 0.3 eV can differ, since a flatter band nearby can outweigh that state.", "These states are calculated without spin–orbit coupling, which would split Se 4p.", "The remaining notes are on the crystal's structure and ground state.", "The gap in r²SCAN is typically 20 to 30% too narrow, by our tests."], "caution": "Some of these results are doubtful; see the notes after them.", "structure": {"cell": {"a": 6.974, "b": 6.96, "c": 7.053, "alpha": 82.28, "beta": 65.88, "gamma": 81.57}, "sites": [["Na", "2i", 0.2305, 0.3517, 0.3974], ["Na", "2i", 0.2449, 0.9293, 0.7653], ["Se", "2i", 0.2516, 0.8615, 0.2802], ["Se", "2i", 0.3058, 0.4033, 0.8627], ["O", "2i", 0.1468, 0.4239, 0.1019], ["O", "2i", 0.1329, 0.6904, 0.4489], ["O", "2i", 0.132, 0.9701, 0.1352], ["O", "2i", 0.2452, 0.2727, 0.7267], ["O", "2i", 0.3337, 0.0085, 0.3861], ["O", "2i", 0.4056, 0.6016, 0.7363], ["O", "2i", 0.4785, 0.7477, 0.0873]], "relaxed_in": "r²SCAN", "starting_structure": "a calculated one from the Materials Project"}, "values": {"filled_shells": {"Se 4p": {"electrons_per_atom": 1.5, "centre_eV": -5.08, "lower_mark_eV": -7.6, "upper_mark_eV": -3.0}, "O 2p": {"electrons_per_atom": 4.9, "centre_eV": -2.03, "lower_mark_eV": -5.7, "upper_mark_eV": -0.4}}, "shares_within_0.3_eV_of_the_valence_band_top_percent": {"O 2p": 99, "the rest": 1}, "shares_within_0.3_eV_of_the_conduction_band_bottom_percent": {"O 2p": 38, "Se 4p": 2, "the rest": 61}, "shares_of_the_highest_filled_state_percent": {"O 2p": 99, "the rest": 1}, "shares_of_the_lowest_empty_state_percent": {"O 2p": 34, "Se 4p": 1, "the rest": 65}}, "ground_state": {"method": "r²SCAN", "program": "our DFT code", "energy_above_hull_meV_per_atom": 0, "magnetic_order": "none"}, "notes_on_the_results": {"notes": ["The rest of the states lies in shells that aren't named, such as most elements' outer s, or in no orbital, as between the atoms. At the conduction-band bottom it is so large that the named shells are a poor description. Most metals' empty p shells aren't projected on, so their neighbours' counts and shares take in part of that weight.", "The remaining notes are on the crystal's structure and ground state.", "Learned potentials relaxed some other structures of this formula and put them higher, and DFT didn't calculate them, so one may still be lower."]}, "run_times": {"this_property": ["Our DFT code, r²SCAN single point with density of states (22 atoms, 4×4×4 k-mesh, 648-point k-mesh for the density of states): 45 s on 16 vCPUs (AMD EPYC)."]}}